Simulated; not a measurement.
{"formula": "Ag2ZnSnTe2S2", "space_group": "Fmm2", "property": "electronic permittivity and Born charges", "method": {"name": "HSE06 perturbation theory, with the ions held, on the structure from r²SCAN+rVV10", "program": "dft", "known_error": "In our tests of HSE06 on 19 crystals without moments, the electronic permittivity was typically 2% from the measured one, and at worst 35% too low."}, "notes": ["HSE06, or a U, can also open a gap in a crystal that is really a metal, and an insulator's response then doesn't apply to it.", "The indices and the reflectance, at normal incidence, hold well below the gap and above the vibrations, and the polarisability is by Clausius and Mossotti's relation. A single permittivity is a mean over directions, and the single index and the reflectance follow from the mean electronic permittivity. The principal indices are listed lowest first, and the birefringence is their spread.", "Tensors have x along a and y in the plane of a and b, and a Born tensor is that of the atom at its site's listed position, with a row for each direction of the field.", "The structure's stability wasn't tested in HSE06.", "The remaining notes are on the crystal's structure and ground state.", "The ground state's two gaps alone don't show whether spin–orbit coupling has inverted the bands.", "r²SCAN+rVV10 puts Cu's and Ag's filled d levels too high, so such a compound's gap is typically 0.6 to 1.1 eV too narrow, and can close."], "caution": "Some of these results are doubtful; see the notes after them.", "structure": {"cell": {"a": 8.039, "b": 8.58, "c": 12.425}, "sites": [["Ag", "8b", 0.25, 0.25, 0], ["Zn", "4a", 0, 0, 0.2076], ["Sn", "4a", 0, 0, 0.7222], ["Te", "8c", 0, 0.2347, 0.3451], ["S", "8d", 0.2492, 0, 0.1051]], "relaxed_in": "r²SCAN+rVV10", "starting_structure": "a calculated one from the Open Quantum Materials Database"}, "values": {"electronic_permittivity": 8.12, "refractive_index": 2.85, "principal_refractive_indices": [2.801, 2.812, 2.936], "birefringence": 0.135, "reflectance_below_the_gap": 0.231, "electronic_polarisability_Å3_per_formula_unit": 36.0, "electronic_permittivity_tensor": [[7.91, 0, 0], [0, 8.62, 0], [0, 0, 7.84]], "born_charges_e": [{"site": "Ag", "mean": 1.15, "tensor": [[1.06, 0.03, 0], [-0.07, 1.11, 0], [0, 0, 1.29]]}, {"site": "Zn", "mean": 2.2, "tensor": [[2.52, 0, 0], [0, 2.45, 0], [0, 0, 1.65]]}, {"site": "Sn", "mean": 2.99, "tensor": [[3.15, 0, 0], [0, 3.15, 0], [0, 0, 2.66]]}, {"site": "Te", "mean": -1.44, "tensor": [[-0.78, 0, 0], [0, -2.14, -0.03], [0, 0.12, -1.4]]}, {"site": "S", "mean": -2.31, "tensor": [[-3.1, 0, -0.12], [0, -1.77, 0], [-0.32, 0, -2.05]]}]}, "ground_state": {"method": "r²SCAN+rVV10", "program": "dft", "energy_above_hull_meV_per_atom": 114, "magnetic_order": "none"}, "notes_on_the_results": {"notes": ["The crystal has no gap in r²SCAN+rVV10, and a separate run found one of 0.19 eV in HSE06. Band gap in HSE06, with spin–orbit coupling: 0.23 eV, against 0.19 eV without it. With it the least direct gap is 0.30 eV.", "Where the gap without exact exchange is narrow or closed, as it is here, HSE06's electronic permittivity can be far off."]}, "run_times": {"this_property": ["HSE06 single point (8 atoms, 45 k-points): 23 s on 16 vCPUs (AMD EPYC).", "HSE06 DFPT permittivity and Born charges with their ground state (8 atoms, 45 k-points, 2,400-point non-uniform k-mesh for the field's response in a reduced basis, 2×2×2 k-mesh for the exact exchange in that response): 45 min on 32 vCPUs (Intel Xeon).", "Together these used 24 vCPU-hours."]}}